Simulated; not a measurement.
{"formula": "Li6UTi2N6", "space_group": "P-31m", "property": "electric field gradients and quadrupole couplings", "method": {"name": "r²SCAN", "program": "dft", "known_error": "In our tests on 74 crystals, none a known magnet or with a U, 83 quadrupole couplings lay typically 10% from the measured ones, but small ones can be far off, and in four salts with nearly degenerate d orbitals Fe's Mössbauer splittings were mostly 1.6 to 3 times too large."}, "notes": ["The gradients are for atoms at rest. Vzz is the tensor's principal value of largest size. A coupling is the size of eQVzz/h, for the isotope's tabulated quadrupole moment Q (Stone, IAEA, INDC(NDS)-0833, 2021).", "Spin–orbit coupling is left out, which can move the gradients at and beside U. In our tests it moved some heavy elements' by next to nothing, and Bi's in Bi₂Se₃ by over half.", "The gradients are those of the magnetic state, whose order, uneven filling of the orbitals or slight distortion can give a site a gradient or an asymmetry that the structure's symmetry forbids. Where it makes a site's atoms differ, the largest is given. An NQR line leaves out the hyperfine field of that order, which would split it.", "The remaining notes are on the crystal's structure and ground state.", "A partly filled 5f shell has several states in r²SCAN, and a calculation can end in one that is up to 0.1 eV per atom above the lowest, with another gap and another ranking of the magnetic orders. In our tests, r²SCAN's volumes for metals with moments on uranium ran from 4% too small to 7% too large. In our tests against measurement, r²SCAN bound U₂N₃ too strongly, by 0.12 to 0.15 eV per atom, though it had UN's formation energy right.", "DFT can miss strong correlation in the 5f bands of uranium, so the real states at the Fermi level may be quite different.", "r²SCAN can give a metal moments that are too large, or that the real one lacks, and can choose the wrong order."], "caution": "Some of these results are doubtful; see the notes after them.", "values": {"sites": {"Li": {"Vzz_1e21_V_per_m2": -0.1, "asymmetry": 0.88, "isotope": "7Li", "quadrupole_coupling_size_MHz": 0.093, "highest_NQR_line_MHz": 0.052}, "U": {"Vzz_1e21_V_per_m2": null}, "Ti": {"Vzz_1e21_V_per_m2": 0.37, "asymmetry": 0.0, "isotope": "49Ti", "quadrupole_coupling_size_MHz": 2.2, "highest_NQR_line_MHz": 0.471}, "N": {"Vzz_1e21_V_per_m2": -1.74, "asymmetry": 0.19, "Vzz_axis": "towards a neighbouring Li", "isotope": "14N", "quadrupole_coupling_size_MHz": 0.859, "highest_NQR_line_MHz": 0.685}}}, "structure": {"cell": {"a": 5.572, "c": 5.399}, "sites": [["Li", "6k", 0.3397, 0, 0.3788], ["U", "1a", 0, 0, 0], ["Ti", "2c", "1/3", "2/3", 0], ["N", "6k", 0.3393, 0, 0.7816]], "relaxed_in": "r²SCAN", "starting_structure": "a calculated one, made by putting other elements into a structure from the Materials Project or the Crystallography Open Database and relaxing it with the learned potential PET-OMat"}, "ground_state": {"method": "r²SCAN", "program": "dft", "energy_above_hull_meV_per_atom": 67, "magnetic_order": "antiferromagnetic"}, "notes_on_the_results": {"notes": ["In 10²¹ V/m², Vzz comes out as +36.4 (asymmetry 0.00) at U. That isn't given as a value, since the f shell may be partly filled, and this calculation can't be relied on for which of its orbitals are filled.", "By Löwdin's projections, N's p orbital along the axis of Vzz holds 1.48 electrons, and the two across it 1.47 each on average. These counts move charge from anions to cations, so they compare only between sites with like neighbours, and to about 0.03 electron. In our tests an imbalance of under 0.2 electron followed the gradient poorly.", "At Li and Ti, a coarser mesh of k-points may change the gradient by up to a quarter, or by 0.04 × 10²¹ V/m² where it is small.", "Where the asymmetry is near 1, Vzz's sign and axis say little.", "The remaining notes are on the crystal's structure and ground state.", "The ground state's moments on uranium are the spins alone, without the orbital moments that spin–orbit coupling brings. The real moments on uranium, and their order, may be quite different, and in many such metals they vanish.", "The Ti ions lie on a symmetry axis and, by a rough count from the net moment, may have their d level partly filled, and no run started from a Jahn–Teller distortion that alternates from ion to ion. So r²SCAN could have missed a gap that needs such a distortion, or an order of the orbitals or charges.", "The ground state's bands, in r²SCAN, touch or overlap only slightly, and that functional can close a real gap.", "Spin–orbit coupling takes the ground state's density of states at the Fermi level from 0.15 to 0.20 per eV per atom."]}, "run_times": {"this_property": ["r²SCAN single point with electric field gradients, 2 runs (30 atoms, spin-polarised): 41 s (256 k-points) and 53 s (405 k-points) on 16 vCPUs (Intel Xeon).", "r²SCAN single point (30 atoms, 384 k-points, spin-polarised): 66 s on 16 vCPUs (Intel Xeon).", "Together these used 43 vCPU-minutes."]}}